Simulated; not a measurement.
{"step": "CH3CH(CH2)NC(CH2)NC(CH3)CH3* → CH3CH(CH2)NC(CH2)N* + CH3CCH3*", "face": "NiSi(111)", "about": "Part of a network of reactions for the thermal atomic layer deposition of NiSi on itself. The slab was cut from the crystal at rev-vdW-DF2's lattice (a = 5.156, b = 3.364, c = 5.600 Å), and is 8.2 Å thick, with its lowest 57% of atoms held and Ni and Si outermost. In rev-vdW-DF2 it had the lowest surface energy, by only 1 to 3%, of 39 endings of 9 low-index faces that aren't polar, each in its smallest cell, at chemical potentials midway between those of the film's equilibria with its two neighbouring solids. In rev-vdW-DF2's tests of this slab with Cl, CO and an adatom, a finer k-mesh than the energies' moved an energy of adsorption by up to 0.01 eV (0.8%), a wider cell (where the site was the same) by 0.009 eV (0.7%), and more held layers by 0.03 eV (2.3%), where the percentages are of those energies' mean size.", "method": "Plane-wave PAW DFT in our DFT code. rev-vdW-DF2 made the structures and vibrations, from starts that learned potentials proposed, and r²SCAN+rVV10, optB88-vdW and RPBE are single points on those structures. optB88-vdW is close kin to rev-vdW-DF2, so their agreement shows little, and RPBE has no dispersion, so it binds large fragments too weakly. A star marks what is adsorbed. Each fragment is alone in its cell on a clean face, where a film that grows is crowded and rough. Energies are electronic, with no zero-point energy unless they say so. The slab is Ni56Si64, with its lowest 68 atoms held, in a cell of 1.54 nm² by 25 Å, with a dipole correction. Its k-mesh is 2×2 shifted for structures and 3×3 shifted for energies, which are extrapolated from a Gaussian smearing of 0.2 eV. Each energy had a search for lower electronic states. rev-vdW-DF2's also tested for a magnet, and the other methods have spin only where it found one. Wavenumbers are with the slab held still, so by the reduced mass the stretch of a bond to one of its atoms is too low, by up to about half where that atom is much the lighter. Reactants and products are each at their lowest found, and apart, from runs that aren't among those timed here. Atoms count as bonded within 1.22 times the sum of their covalent radii plus 0.1 Å, and hollows of different stacking aren't told apart.", "search": "The learned potential PET-MAD began 18 scans and 40 guesses with the bonds half made, and refined the lowest, which it also tried at 24 other places. Another learned potential climbed from 32 copies of the lowest tops. DFT tried 3 of the lowest paths, and a lower one may exist. Moves between sites and conformers are taken to be faster than the step. One calculator jumped between all these structures, which is the likely cause of any warning on its trajectory's energy.", "known_errors": ["Against 15 barriers of small molecules on Ru, Rh, Ir and NiAl, derived from measurements (three are those of functionals that match molecular beams, one of them RPBE), the mean absolute error was 0.41 eV (46% of the mean size) in rev-vdW-DF2, 0.50 (55%) in r²SCAN+rVV10, 0.35 (39%) in optB88-vdW and 0.16 (18%) in RPBE. On average rev-vdW-DF2 put the 7 from the gas 0.56 eV (77%) too low, the 5 splittings on the surface 0.29 eV (31%) too low and the 3 recombinations 0.28 eV (22%) too high. In rev-vdW-DF2, 29 differences between them of over 0.2 eV (0.87 on average) were 58% off, and 86% had the right sign. So rev-vdW-DF2 missed our pass mark (0.2 eV and 25%, with differences under 50% off and 85% right in sign). RPBE met it. Trends between faces are barely tested. No measured case had a halogen, a precursor or a large ligand, or was on Mo or a silicide.", "A random 162 steps were searched again on PET-MAD alone, about three times as hard and from another seed. In rev-vdW-DF2 its top was over 0.1 eV lower (about 14% of a typical barrier) in 24, and that much higher in 11. Only 10 of the lower ones were converged saddles that lead to the products, and those were at most 0.5 eV lower.", "As a test of the program alone, VASP made r²SCAN+rVV10 single points on the same structures for 1099 steps of smaller fragments without spin. Its barriers differed from our DFT code's by a mean 0.004 eV (0.6% of their mean size), and by at most 0.03."], "outcome": "The top is a saddle that was converged on DFT's forces, with a negative curvature along its mode. DFT relaxations from its two sides gave the structures before and after it. Those could stop at 0.05 eV/Å, so either may be a shelf and no true minimum.", "top_above_the_reactants_eV": {"rev-vdW-DF2": 0.95, "r²SCAN+rVV10": 1.08, "optB88-vdW": 0.77, "RPBE": 0.66, "range": "0.42 eV, 49% of their mean size (0.31 eV without RPBE)"}, "reaction_energy_eV": {"rev-vdW-DF2": -0.35, "r²SCAN+rVV10": -0.49, "optB88-vdW": -0.4, "RPBE": -0.36, "range": "0.14 eV, 35% of their mean size (0.14 eV without RPBE)", "signs": "agree"}, "rates": {"about": "By transition-state theory, at kT/h over the highest in free energy of the top and the two sides, with no tunnelling, diffusion or count of equivalent paths. Where two fragments meet, a constant is per site, and is to be multiplied by both coverages. The adsorbate's atoms vibrate harmonically on a rigid slab, with imaginary modes and those under 50 cm⁻¹ raised to that, which understates the entropy of what is loosely bound.", "°C": [200, 300, 400], "forward": {"rev-vdW-DF2_zero_point_change_to_the_top_eV": -0.13, "rev-vdW-DF2_prefactor_over_the_top_at_300_°C_per_s": "5.1e+14", "log10_rate_constant_per_s": {"rev-vdW-DF2": [5.9, 7.5, 8.7], "r²SCAN+rVV10": [4.4, 6.4, 7.7], "optB88-vdW": [7.7, 9.1, 10.0], "RPBE": [8.9, 10.0, 10.8], "range": [4.5, 3.6, 3.1], "range_without_RPBE": [3.3, 2.7, 2.3]}}, "backward": {"rev-vdW-DF2_zero_point_change_to_the_top_eV": -0.08, "rev-vdW-DF2_prefactor_over_the_top_at_300_°C_per_s": "2.7e+14", "log10_rate_constant_per_s": {"rev-vdW-DF2": [1.3, 3.7, 5.4], "r²SCAN+rVV10": [-1.5, 1.4, 3.4], "optB88-vdW": [2.7, 4.9, 6.4], "RPBE": [4.3, 6.1, 7.5], "range": [5.8, 4.7, 4.1], "range_without_RPBE": [4.2, 3.5, 3.0]}}}, "in_rev-vdW-DF2": {"apart": {"CH3CH(CH2)NC(CH2)NC(CH3)CH3*": "C to 1 Ni; N to 1 Si (×2); C to 1 Si (×2)", "CH3CH(CH2)NC(CH2)N*": "C to 1 Si (×2); N to 1 Ni and 1 Si; N to 1 Si", "CH3CCH3*": "C to 2 Si"}, "along_the_path": {"before": {"eV_against_the_top_on_the_structures_mesh": -0.82, "parting_N5–C6_Å": 1.54, "bonded": "N to 2 Si; C to 1 Si (×2); N to 1 Si"}, "top": {"eV_against_the_top_on_the_structures_mesh": 0.0, "parting_N5–C6_Å": 2.57, "bonded": "C to 1 Si (×3); N to 2 Si; N to 1 Si"}, "after": {"eV_against_the_top_on_the_structures_mesh": -0.23, "parting_N5–C6_Å": 4.01, "bonded": "C to 1 Si (×2); N to 2 Si; C to 1 Ni and 1 Si; N to 1 Si"}}, "at_the_top": {"bonds_to_the_slab_Å": {"C4–Si(s)": [2.36], "N5–Si(s)": [1.77, 1.87], "C6–Si(s)": [1.87], "N15–Si(s)": [1.81], "C18–Si(s)": [1.91]}, "own_bonds_Å": {"C1–C4": 1.35, "C4–N5": 1.42, "C6–C7": 1.49, "C6–C11": 1.49, "C4–N15": 1.4, "N15–C16": 1.46, "C16–C18": 1.54, "C16–C21": 1.53}, "bader_charge_e": -3.09, "bader_charges_e": {"C1": -0.07, "C4": 0.65, "N5": -1.69, "C6": -0.63, "C7": 0.01, "C11": 0.01, "N15": -1.38, "C16": 0.38, "C18": -0.65, "C21": 0.03}, "work_function_eV": {"clean": 4.92, "with_it": 4.22}, "largest_move_of_a_slab_atom_Å": 0.65, "wavenumbers_cm-1": "132i 56 83 87 91 117 145 147 153 185 228 244 259 268 274 292 319 370 420 474 504 588 623 629 653 681 724 728 867 877 910 925 935 948 961 972 1025 1076 1133 1150 1174 1181 1188 1245 1287 1315 1324 1327 1352 1374 1379 1381 1397 1410 1428 1437 1447 1558 2843 2882 2890 2915 2926 2938 2943 2964 2992 2994 3009 3027 3076 3172", "structure_Å": "C1 0.00 0.00 2.85; H2 0.38 1.01 2.70; H3 -0.73 -0.17 3.64; C4 0.41 -0.99 2.02; N5 1.33 -0.87 0.96; C6 3.74 -1.18 1.79; C7 3.84 0.16 2.44; H8 4.83 0.24 2.92; H9 3.75 1.00 1.73; H10 3.08 0.26 3.24; C11 3.51 -2.31 2.73; H12 4.29 -2.30 3.51; H13 2.55 -2.17 3.26; H14 3.51 -3.29 2.24; N15 0.03 -2.33 1.91; C16 -1.16 -2.85 2.57; H17 -1.97 -2.10 2.42; C18 -1.64 -4.19 1.96; H19 -1.02 -5.01 2.36; H20 -2.67 -4.37 2.30; C21 -0.93 -3.04 4.07; H22 -0.15 -3.80 4.23; H23 -0.61 -2.12 4.56; H24 -1.86 -3.39 4.56; Si(s) 0.83 -2.54 0.30; Si(s) 1.52 0.38 -0.29; Si(s) 4.14 -1.48 -0.01; Si(s) -1.56 -4.45 0.06"}}, "notes": ["Whatever has over nine atoms other than H is in a wider cell than the rest. Each energy is taken against its own cell's clean slab."], "doubts": ["Some of these results are doubtful; see the notes after them."], "notes_on_the_results": {"doubts": ["CH3CH(CH2)NC(CH2)NC(CH3)CH3* moves an atom of the slab by 0.94 Å, so it doesn't simply lie on the face as that was cut."]}, "run_times": ["a search for a fragment's poses with the learned potential PET-MAD (144 atoms): 1,454 s on 16 vCPUs (Intel Xeon).", "a search for a step's saddles with the learned potential PET-MAD (144 atoms): 2,408 s on 16 vCPUs (Intel Xeon).", "rev-vdW-DF2 search for a saddle and its ends in our DFT code, with the learned potential PET-MAD choosing the steps (144 atoms): 3,102 s on 16 vCPUs (Intel Xeon).", "rev-vdW-DF2 relaxation of a slab in our DFT code (120 atoms): 55 s on 16 vCPUs (AMD EPYC).", "rev-vdW-DF2 single point on a slab in our DFT code, with a search for lower electronic states, 3 runs (120 to 144 atoms): 33 to 1,321 s each on 16 vCPUs (AMD EPYC, Intel Xeon).", "r²SCAN+rVV10 single point on a slab in our DFT code, with a search for lower electronic states, 2 runs (120 to 144 atoms): 358 to 370 s each on 16 vCPUs (AMD EPYC, Intel Xeon).", "optB88-vdW single point on a slab in our DFT code, with a search for lower electronic states, 2 runs (120 to 144 atoms): 115 to 306 s each on 16 vCPUs (AMD EPYC, Intel Xeon).", "RPBE single point on a slab in our DFT code, with a search for lower electronic states, 2 runs (120 to 144 atoms): 67 to 73 s each on 16 vCPUs (AMD EPYC).", "searches for saddles and their ends with a learned potential, and not DFT (144 atoms): 26 s on one shared H100.", "rev-vdW-DF2 force constants of an adsorbate by finite differences in our DFT code, 4 runs (144 atoms): 913 to 2,934 s each on 16 vCPUs (AMD EPYC, Intel Xeon)."]}